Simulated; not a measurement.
{"formula": "La3MoO7", "space_group": "Pmn2_1", "property": "a calculation that gave no result", "of": {"calculation": "a core-hole calculation", "settings": {"element": "Mo", "functional": "r2scan+u"}}, "method": {"name": "a core-hole calculation in r²SCAN+U, for the crystal as relaxed in r²SCAN+U (U = 2.7 eV on Mo)", "program": "dft"}, "notes": ["The remaining notes are on the crystal's structure and ground state.", "The gap in r²SCAN+U may be too narrow, but a U on Mo or W can also open a gap in a crystal that is really a metal.", "r²SCAN+U can choose the wrong magnetic order, or give one to a crystal that really has none.", "A U can give moments to a compound with one d electron that really has none, as it does the metal SrVO₃, and VO₂, whose ions really pair.", "With a U, an order of the d orbitals can distort a crystal far more than it really does."], "caution": "The crystal's structure or ground state is in some doubt; see the notes after the results.", "structure": {"cell": {"a": 11.149, "b": 7.716, "c": 7.625}, "sites": [["La", "2a", 0, 0.2414, 0], ["La", "2a", 0, 0.7419, 0.0624], ["La", "4b", 0.2216, 0.499, 0.73], ["La", "4b", 0.2244, 0.9982, 0.3407], ["Mo", "2a", 0, 0.2534, 0.5319], ["Mo", "2a", 0, 0.7527, 0.5366], ["O", "2a", 0, 0.0043, 0.4631], ["O", "2a", 0, 0.5037, 0.6081], ["O", "4b", 0.12, 0.7139, 0.344], ["O", "4b", 0.1214, 0.2148, 0.7324], ["O", "4b", 0.1259, 0.7906, 0.7065], ["O", "4b", 0.1311, 0.4956, 0.0109], ["O", "4b", 0.1316, 0.9974, 0.0641], ["O", "4b", 0.1336, 0.2922, 0.3842]], "relaxed_in": "r²SCAN+U (U = 2.7 eV on Mo)", "starting_structure": "a calculated one from the Materials Project"}, "ground_state": {"method": "r²SCAN+U", "program": "dft", "energy_above_hull_meV_per_atom": 6, "magnetic_order": "ferromagnetic", "kind_of_order_is_decided_in_this_method": false}, "notes_on_the_results": {"notes": ["The DFT code gave no binding energy, since with the hole the supercell's moments or occupations changed by more than it allows for a hole.", "The remaining notes are on the crystal's structure and ground state.", "The crystal's relaxation began in space group Pnma with 44 atoms in the primitive cell, and didn't keep that symmetry.", "The crystal lies 6 meV per atom above another structure of this formula, one from the Materials Project in space group P2_12_12_1.", "The magnetic order is undecided, since the lowest states are too close to rank with confidence.", "The gap depends on the order: in r²SCAN+U and on the same k-points, another state, with opposed spins and no net moment, has a gap that is 0.10 eV wider."]}, "run_times": {"this_calculation": ["r²SCAN+U single point (44 atoms, 16 k-points, spin-polarised): 43 s on 16 vCPUs (AMD EPYC).", "PBEsol+U DFPT permittivity and Born charges with their ground state (44 atoms, 36 k-points, 144-point k-mesh for the field's response in a reduced basis, spin-polarised): 15 min on 32 vCPUs (AMD EPYC).", "pydefect, image-charge correction: 2 s on 4 vCPUs (AMD EPYC).", "r²SCAN+U ΔSCF core-level binding energy from a ground state and a core-hole run, with its final state rejected (88 atoms, 8 k-points, spin-polarised): 8.1 min on 16 vCPUs (AMD EPYC).", "Together these used 11 vCPU-hours."]}}